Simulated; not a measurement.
{"formula": "Sb2Se3", "space_group": "P2_1/m", "property": "Seebeck coefficient against doping and temperature", "of": {"carriers": "electrons"}, "method": {"name": "Boltzmann equation at a constant relaxation time, on HSE06's bands with spin–orbit coupling, as our own script fitted them to its levels and r²SCAN's", "program": "The DFT code and BoltzTraP2 26.3.1", "known_error": "In our tests on 16 doped crystals with gaps under 1 eV in r²SCAN, it missed 66 measured coefficients by 20 μV/K in the median, and nine in ten by under 70. Our checks add no k-points between the lines that a note describes, so a value can occasionally be off by several times what they show, above all where many bands cross near an edge, as in a supercell."}, "notes": ["The undoped values hang on the gap, and the coefficient above all on the assumption that electrons and holes have the same relaxation time. At 300 K they hold only for a perfect crystal, since a real one's defects can outnumber so few carriers.", "Each mass is that of one parabolic band with as many electrons and the same conductivity or Seebeck coefficient. Those are of the electrons alone, and count the undoped crystal's own among them.", "The values without an axis are for grains of all orientations side by side. In so low a symmetry the axes are the conductivity's principal ones, which are found anew at each doping and temperature.", "While one sign of carrier conducts, the coefficient depends on how the relaxation time changes with energy, and not on its length. The second set of values has scattering in proportion to the density of states, which in doped crystals missed measurements by more, nearly always falling short, and sometimes had the wrong sign.", "Doping only moves the Fermi level in the static crystal's bands, which is crude at 10²¹ per cm³. Phonon drag and polarons are left out, and whether the crystal can be so doped or so heated isn't calculated."], "caution": "The crystal's structure or ground state is in some doubt; see the notes after the results.", "values": {"net_doping_per_cm3": [1e+18, 1e+19, 1e+20, 1e+21], "seebeck_coefficient_microvolt_per_K": {"300 K": [-288, -119, -62, -34], "600 K": [-349, -220, -126, -67], "900 K": [-47, -284, -186, -95]}, "seebeck_coefficient_with_scattering_by_density_of_states_microvolt_per_K": {"300 K": [-236, -70, 25, -11], "600 K": [-294, -134, 3, -16], "900 K": [null, -173, -37, -12]}, "seebeck_coefficient_by_axis_microvolt_per_K": {"best conducting": {"300 K": [-289, -120, -64, -24], "600 K": [-355, -222, -124, -53], "900 K": [-66, -284, -178, -79]}, "second": {"300 K": [-282, -112, -51, -41], "600 K": [-314, -206, -129, -80], "900 K": [78, -265, -201, -110]}, "third": {"300 K": [-298, -130, -66, -47], "600 K": [-392, -237, -125, -82], "900 K": [-294, -312, -187, -111]}}, "conductivity_over_relaxation_time_1e18_per_ohm_m_s": {"300 K": [0.14, 1.3, 8.3, 46], "600 K": [0.13, 1.1, 7.6, 45], "900 K": [0.37, 0.92, 6.7, 43]}, "conductivity_over_relaxation_time_by_axis_1e18_per_ohm_m_s": {"best conducting": {"300 K": [0.23, 2.1, 14, 68], "600 K": [0.21, 1.8, 13, 65], "900 K": [0.58, 1.5, 11, 61]}, "second": {"300 K": [0.14, 1.2, 5.6, 46], "600 K": [0.11, 0.93, 5.6, 44], "900 K": [0.38, 0.76, 5.3, 42]}, "third": {"300 K": [0.067, 0.65, 5.3, 24], "600 K": [0.065, 0.59, 4.7, 25], "900 K": [0.15, 0.51, 4.0, 26]}}, "undoped_seebeck_coefficient_microvolt_per_K": {"300 K": null, "600 K": 76, "900 K": 53}, "undoped_seebeck_coefficient_with_scattering_by_density_of_states_microvolt_per_K": {"300 K": null, "600 K": null, "900 K": null}, "undoped_seebeck_coefficient_by_axis_microvolt_per_K": {"best conducting": {"300 K": null, "600 K": null, "900 K": 33}, "second": {"300 K": null, "600 K": 215, "900 K": 170}, "third": {"300 K": -590, "600 K": -318, "900 K": -240}}, "undoped_conductivity_over_relaxation_time_1e18_per_ohm_m_s": {"300 K": null, "600 K": 0.054, "900 K": 0.37}, "undoped_conductivity_over_relaxation_time_by_axis_1e18_per_ohm_m_s": {"best conducting": {"300 K": null, "600 K": 0.083, "900 K": 0.57}, "second": {"300 K": null, "600 K": 0.062, "900 K": 0.41}, "third": {"300 K": 0.0001, "600 K": 0.017, "900 K": 0.13}}, "undoped_carriers_of_each_sign_per_cm3": {"300 K": 1200000000000000.0, "600 K": 2e+17, "900 K": 1.8e+18}, "fermi_level_above_the_conduction_band_bottom_eV": {"300 K": [-0.02, 0.07, 0.26, 0.5], "600 K": [-0.1, 0.03, 0.22, 0.49], "900 K": [-0.17, -0.05, 0.17, 0.47]}, "conductivity_mass_in_electron_masses": {"300 K": [0.19, 0.21, 0.34, 0.61], "600 K": [0.24, 0.26, 0.37, 0.63], "900 K": [0.32, 0.33, 0.42, 0.65]}, "seebeck_mass_in_electron_masses": {"300 K": [0.2, 0.21, 0.45, 1.1], "600 K": [0.25, 0.27, 0.52, 1.1], "900 K": [0.38, 0.4, 0.61, 1.1]}, "highest_power_factor_over_relaxation_time_1e10_W_per_m_K2_s": {"300 K": 6.4, "600 K": 21, "900 K": 40}, "doping_at_that_power_factor_per_cm3": {"300 K": 4e+20, "600 K": 6e+20, "900 K": 8e+20}, "seebeck_coefficient_at_that_power_factor_microvolt_per_K": {"300 K": -51, "600 K": -86, "900 K": -107}, "with_a_coefficient_of_at_least_100_microvolt_per_K": {"highest_power_factor_over_relaxation_time_1e10_W_per_m_K2_s": {"300 K": 1.9, "600 K": 20}, "doping_at_that_power_factor_per_cm3": {"300 K": 8e+18, "600 K": 3e+20}, "seebeck_coefficient_at_that_power_factor_microvolt_per_K": {"300 K": -135, "600 K": -101}}, "gap_of_these_bands_eV": 0.42}, "structure": {"cell": {"a": 6.317, "b": 3.997, "c": 11.278, "beta": 97.17}, "sites": [["Sb", "2e", 0.18, 0.25, 0.1252], ["Sb", "2e", 0.2367, 0.25, 0.4706], ["Se", "2e", 0.5888, 0.25, 0.3703], ["Se", "2e", 0.7721, 0.25, 0.0504], ["Se", "2e", 0.9334, 0.25, 0.7043]], "relaxed_in": "r²SCAN+rVV10", "starting_structure": "a calculated one from the Open Quantum Materials Database"}, "ground_state": {"method": "r²SCAN+rVV10", "program": "dft", "energy_above_hull_meV_per_atom": 43, "magnetic_order": "none"}, "notes_on_the_results": {"notes": ["The bands are r²SCAN's, corrected by a fit to HSE06's own levels at 38 k-points. Near the edges the fit misses a point that is left out of it by about 4 meV, on average.", "The bands have a gap of 0.42 eV, against a gap of 0.24 eV in r²SCAN with spin–orbit coupling. HSE06 was made self-consistent on a thin k-mesh, which can widen a narrow gap by about 0.05 eV.", "Within 0.3 eV of their bottom, the conduction bands have minima at the zone-boundary point k = (0.5, 0, −0.5) (one valley) and at Γ (one valley, 0.27 eV higher). Here k is in the reciprocal axes of the conventional cell. Valleys with a barrier of under 15 meV between them count as one. Where two bands cross, the interpolation can make the crossing look like a valley.", "The sums count the calculated bands' states within 1.2 eV of the band edges, with BoltzTraP2's limit on the Fermi function's argument (fd._FD_XMAX) set to 60. For the second set, our script finds the mean squared velocity at each energy in bins of 0.005 meV, on up to eight randomly shifted k-meshes.", "BoltzTraP2 interpolated the bands from 1,202 k-points that symmetry leaves distinct, and misses further points near the edges by about 5 meV. The crystal's lattice planes lie up to 11.2 Å apart, so each k-point near a band edge was put on a line of 12 across the zone, at right angles to those planes. As a check, the sums were repeated with lines of half as many, and with a Fourier series that is smoother from one line to the next, each time with other random shifts. That changes the given tables of Seebeck coefficients and conductivities by 5% or less, with a coefficient's size taken as at least 86 μV/K and at most 500. Any that it changes by over 5%, or doesn't give, is null, as is an axis's coefficient wherever its conductivity is. So is any mass or power factor that rests on one, or itself changes by over 10%, or whose best doping isn't settled.", "The undoped crystal's own electrons and holes change the coefficient by 10 μV/K or more up to 10¹⁸ per cm³ at 600 K and up to 10¹⁹ at 900 K, and the second set's often at heavier doping and lower temperature too. Those values hang on the gap, and on giving electrons and holes the same relaxation time.", "The highest power factor is sought among the dopings of 10¹⁷ to 10²¹ per cm³ that give the coefficient the carriers' own sign, and leave the Fermi level within 0.5 eV of the gap. At 300 and 600 K its coefficient is under 100 μV/K in size, so the carriers' own conduction of heat would leave a poor thermoelectric.", "The remaining notes are on the crystal's structure and ground state.", "The crystal's relaxation moved far from the starting structure.", "The crystal lies 43 meV per atom above another structure of this formula, a measured one (COD 1537807) in space group Pnma, whose strongest bonds, judged by their lengths, form chains.", "In r²SCAN+rVV10, a gap as narrow as this crystal's is often half the real one, or less."]}, "run_times": {"this_property": ["r²SCAN single point, 2 runs (10 atoms): 7 s (36 k-points) and 13 s (144 k-points) on 4 vCPUs (AMD EPYC).", "r²SCAN single point with band energies (10 atoms, 80 k-points, bands at 150 k-points): 14 s on 16 vCPUs (AMD EPYC).", "r²SCAN single point with band energies (10 atoms, 80 k-points, bands at 21 k-points): 13 s on 4 vCPUs (AMD EPYC).", "r²SCAN+SOC single point with band energies, 18 runs (10 atoms, 72 k-points): from 15 s (bands at 7 k-points) to 89 s (bands at 90 k-points) on 16 vCPUs, summing to 12 min.", "Gaussian-process model of a hybrid's correction to the bands, 3 runs: 1 s each on 4 vCPUs (Intel Xeon), summing to 3 s.", "HSE06+SOC single point with band energies, 3 runs (10 atoms, 18 k-points, light settings): from 88 s (bands at 9 k-points) to 1.8 min (bands at 12 k-points) on 32 vCPUs (AMD EPYC), summing to 4.8 min.", "BoltzTraP2, band interpolation and Boltzmann transport, 3 runs (10 atoms, 7 bands): from 45 s to 90 s (both of those: 1,202 irreducible k-points) on 4 vCPUs (AMD EPYC), summing to 3.3 min.", "BoltzTraP2, band interpolation and search for valleys (10 atoms, 7 bands, 315 irreducible k-points): 20 s on 4 vCPUs (AMD EPYC).", "Together these used 6.2 vCPU-hours."]}}